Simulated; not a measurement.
{"formula": "La8RhZn2", "space_group": "C2/m", "property": "orbital make-up of the electronic states", "method": {"name": "r²SCAN, with Löwdin's projections of the states", "program": "our DFT code", "known_error": "In our tests on 61 crystals, our DFT code and VASP agreed within 0.05 eV on a centre and 1 point on a share nine times in ten, but another choice of orbitals often changes a share by 10 to 60% of itself, and typically moves a centre by 0.1 eV, or by 0.3 for an early metal's d and 0.7 for a metal's p."}, "notes": ["Our DFT code projects the states on free atoms' orbitals, made orthogonal by Löwdin's method, and our own script averages over energy, so counts and shares are approximate.", "A shell's centre is the mean energy of the middle 80% of its filled states, over all its element's atoms, and its marks are the means around their 10% and 90% points. Its count includes its share of the bonds, so a formally empty shell has one too.", "In our tests against measurement (in arXiv:1505.05245 and arXiv:2007.11150), r²SCAN put the d states of Zn and Cd 1.6 to 3.2 eV too high.", "Energies are from the Fermi level, and states are counted down to −12 eV, or −17 for La 5d and Zn 3d. A shell may have gaps between its marks, so its centre is a mean and needn't be a level. Weight in a distant band can pull a mark far out, and the centre too.", "Densities of states are of both spins, and are converged to about 5%, except beside narrow peaks and in dips. Those at the Fermi level are averaged over about 0.1 eV, so beside a steep edge they take in its tail.", "The rest of the states lies in shells that aren't named, such as most elements' outer s, or in no orbital, as between the atoms. Most metals' empty p shells aren't projected on, so their neighbours' counts and shares take in part of that weight.", "The d shell of La is wide enough to take in part of the neighbours' states, so its weight in the filled states and at the Fermi level can be too high.", "The f shell of La is empty in the free atom, so its count is mixed in from other states, and its weight in the filled states and at the Fermi level depends much on the projection."], "values": {"filled_shells": {"La 5d": {"electrons_per_atom": 2.4, "centre_eV": -1.23, "lower_mark_eV": -3.3, "upper_mark_eV": -0.2}, "La 4f": {"electrons_per_atom": 0.1, "centre_eV": -1.02, "lower_mark_eV": -3.0, "upper_mark_eV": -0.1}, "Rh 4d": {"electrons_per_atom": 8.3, "centre_eV": -2.53, "lower_mark_eV": -2.8, "upper_mark_eV": -1.7}, "Zn 3d": {"electrons_per_atom": 9.9, "centre_eV": -7.07, "lower_mark_eV": -7.1, "upper_mark_eV": -7.0}}, "states_at_the_fermi_level_per_eV_per_atom": 0.88, "mean_states_per_eV_per_atom_in_ranges_from_the_fermi_level": {"−1.5 to 0 eV": 1.07, "−0.3 to 0 eV": 0.94, "0 to 0.3 eV": 0.93, "0 to 1.5 eV": 1.46}, "shares_at_the_fermi_level_percent": {"La 5d": 75, "La 4f": 8, "Rh 4d": 3, "the rest": 13}, "states_at_the_fermi_level_per_eV_per_atom_of_its_element": {"La 5d": 0.9, "La 4f": 0.1, "Rh 4d": 0.31, "Zn 3d": 0.018}}, "structure": {"cell": {"a": 18.572, "b": 5.302, "c": 6.904, "beta": 100.19}, "sites": [["La", "4i", 0.0881, 0, 0.4304], ["La", "4i", 0.1561, 0, 0.9475], ["La", "4i", 0.2976, 0, 0.6904], ["La", "4i", 0.4714, 0, 0.2064], ["Rh", "2a", 0, 0, 0], ["Zn", "4i", 0.3033, 0, 0.2541]], "relaxed_in": "r²SCAN", "starting_structure": "a calculated one from the Alexandria database"}, "ground_state": {"method": "r²SCAN", "program": "our DFT code", "energy_above_hull_meV_per_atom": 39, "magnetic_order": "none"}, "notes_on_the_results": {"notes": ["Within 1.5 eV of the Fermi level the density of states, per eV and atom and averaged over about 0.1 eV, is highest (2.20) at the upper end of that range. Within 1.5 eV of the Fermi level it is lowest (0.87) at −1.20 eV."]}, "run_times": {"this_property": ["Our DFT code, r²SCAN single point with density of states (11 atoms, 294 k-points, 1,690-point k-mesh for the density of states): 1.8 min on 16 vCPUs (Intel Xeon)."]}}